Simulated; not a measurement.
{"formula": "PdCu3N", "space_group": "Pm-3m", "property": "Seebeck coefficient against doping and temperature", "of": {"carriers": "holes"}, "method": {"name": "Boltzmann equation at a constant relaxation time, on r²SCAN's bands with spin–orbit coupling", "program": "The DFT code and BoltzTraP2 26.3.1", "known_error": "In our tests on six undoped semimetals at 300 K, it had the wrong sign in four, and missed the measured coefficients by 9 to 177 μV/K. In later tests with the DFT code on ScAs and WSi₂, whose bands overlap by over 1 eV, it had the right signs, and missed their small coefficients by up to 7 μV/K. Our only test on a doped crystal whose bands overlap by over 0.1 eV in r²SCAN was Cu₃SbSe₄, which is really a semiconductor, and there it missed measured coefficients by up to 340 μV/K."}, "notes": ["BoltzTraP2 interpolated the bands from 371 k-points that symmetry leaves distinct, and misses further points near the edges by about 1 meV.", "Each mass is that of one parabolic band with as many holes and the same conductivity or Seebeck coefficient. Those are of the holes alone, and count the undoped crystal's own among them.", "While one sign of carrier conducts, the coefficient depends on how the relaxation time changes with energy, and not on its length. The second set of values has scattering in proportion to the density of states, which in doped crystals missed measurements by more, nearly always falling short, and sometimes had the wrong sign. Among undoped semimetals it had the measured sign in CoSi, NbP, NbAs, TaAs and ScAs, but on r²SCAN's bands not in Fe₂VAl.", "Doping only moves the Fermi level in the static crystal's bands, which is crude at 10²¹ per cm³. Phonon drag and polarons are left out, and whether the crystal can be so doped or so heated isn't calculated."], "caution": "Some of these results are doubtful; see the notes after them.", "values": {"net_doping_per_cm3": [1e+18, 1e+19, 1e+20, 1e+21], "seebeck_coefficient_microvolt_per_K": {"300 K": [23, 24, 36, 24], "600 K": [2, 4, 18, 43], "900 K": [-20, -19, -9, 41]}, "seebeck_coefficient_with_scattering_by_density_of_states_microvolt_per_K": {"300 K": [17, 17, 16, 6], "600 K": [11, 11, 13, 10], "900 K": [1, 1, 4, 11]}, "conductivity_over_relaxation_time_1e18_per_ohm_m_s": {"300 K": [29, 29, 32, 65], "600 K": [38, 38, 39, 62], "900 K": [50, 50, 50, 61]}, "undoped_seebeck_coefficient_microvolt_per_K": {"300 K": 23, "600 K": 2, "900 K": -20}, "undoped_seebeck_coefficient_with_scattering_by_density_of_states_microvolt_per_K": {"300 K": 17, "600 K": 11, "900 K": 1}, "undoped_conductivity_over_relaxation_time_1e18_per_ohm_m_s": {"300 K": 29, "600 K": 38, "900 K": 50}, "undoped_carriers_of_each_sign_per_cm3": {"300 K": 1.1e+20, "600 K": 2.1e+20, "900 K": 3.6e+20}, "fermi_level_below_the_valence_band_top_eV": {"300 K": [0.08, 0.08, 0.1, 0.23], "600 K": [0.08, 0.08, 0.09, 0.23], "900 K": [0.08, 0.08, 0.09, 0.21]}, "conductivity_mass_in_electron_masses": {"300 K": [0.17, 0.17, 0.19, 0.44], "600 K": [0.27, 0.27, 0.28, 0.48], "900 K": [0.38, 0.38, 0.39, 0.55]}, "seebeck_mass_in_electron_masses": {"300 K": [0.87, 0.88, 0.92, 0.83], "600 K": [0.98, 0.98, 0.99, 0.92], "900 K": [1.0, 1.0, 1.0, 0.95]}, "highest_power_factor_over_relaxation_time_1e10_W_per_m_K2_s": {"300 K": 7.9, "600 K": 12, "900 K": 10}, "doping_at_that_power_factor_per_cm3": {"300 K": 4e+20, "600 K": 8e+20, "900 K": 1e+21}, "seebeck_coefficient_at_that_power_factor_microvolt_per_K": {"300 K": 43, "600 K": 46, "900 K": 41}, "overlap_of_these_bands_eV": 0.15}, "structure": {"cell": {"a": 3.843}, "sites": [["Pd", "1a", 0, 0, 0], ["Cu", "3c", 0, 0.5, 0.5], ["N", "1b", 0.5, 0.5, 0.5]], "relaxed_in": "r²SCAN", "starting_structure": "a calculated one from the Open Quantum Materials Database"}, "ground_state": {"method": "r²SCAN", "program": "dft", "energy_above_hull_meV_per_atom": 131, "magnetic_order": "none"}, "notes_on_the_results": {"notes": ["The undoped crystal's own electrons and holes change the coefficient by 10 μV/K or more up to 10²⁰ per cm³ at 300 K, up to 10²¹ at 600 K and up to 10²¹ at 900 K, and the second set's often at heavier doping and lower temperature too. Those values, of which some even have their sign reversed, hang on the overlap, and on giving electrons and holes the same relaxation time. r²SCAN can close a real gap. HSE06 gives these bands no gap.", "The bands have an overlap of 0.15 eV, against an overlap of 0.19 eV without spin–orbit coupling. A narrow gap or an overlap can change much with the method, and these results with it.", "Within 0.3 eV of their top, the valence bands have maxima at a point near k = (0.5, 0.4, 0.39) (12 valleys). Here k is in the reciprocal axes of the conventional cell. Valleys with a barrier of under 15 meV between them count as one.", "If the real crystal has a gap, even HSE06 may leave it too narrow or closed, since the structure was relaxed without one, which can move the bonds that set it.", "The undoped values hang on the overlap, and the coefficient above all on the assumption that electrons and holes have the same relaxation time. At 900 K the two sets disagree even in its sign, so the bands alone don't settle it.", "The highest power factor is sought among the dopings of 10¹⁷ to 10²¹ per cm³ that give the coefficient the carriers' own sign, and leave the Fermi level within 0.5 eV of the overlap. At 900 K it is still rising at one of those limits. At 300, 600 and 900 K its coefficient is under 100 μV/K in size, so the carriers' own conduction of heat would leave a poor thermoelectric.", "The remaining notes are on the crystal's structure and ground state.", "The ground state's bands, in r²SCAN, touch or overlap only slightly, and that functional can close a real gap."]}, "run_times": {"this_property": ["r²SCAN+SOC single point with band energies (5 atoms, 11×11×11 k-mesh, bands at 40 k-points): 9 s on 4 vCPUs (AMD EPYC).", "r²SCAN+SOC single point with band energies, 3 runs (5 atoms, 11×11×11 k-mesh): from 9 s (bands at 96 k-points) to 10 s (bands at 149 k-points) on 16 vCPUs (AMD EPYC), summing to 29 s.", "BoltzTraP2, band interpolation and Boltzmann transport (5 atoms, 6 bands, 371 irreducible k-points): 20 s on 4 vCPUs (Intel Xeon).", "BoltzTraP2, band interpolation and search for valleys (5 atoms, 6 bands, 371 irreducible k-points): 19 s on 4 vCPUs (Intel Xeon).", "Together these used 11 vCPU-minutes."]}}